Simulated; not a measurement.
{"formula": "La2GaSi", "space_group": "P2_1/m", "property": "relaxed structure and formation energy", "method": {"name": "r²SCAN", "program": "dft", "known_error": "On alloys and other crystals with few anions or none in our tests, it missed measured formation enthalpies by 0.05 eV per atom and volumes by 1.5% on average. Its competing phases and elements may have used one too. Put on one zero, their energies agreed within 0.13 meV per atom in nine of ten, but about one magnetic run in fifty ended in another state."}, "notes": ["A learned potential took the relaxation's first steps, and DFT finished it. No distortion of lower symmetry was looked for, except any that an order of spins or orbitals brings, so the crystal may be unstable against one.", "The hull is built from a list of measured and predicted phases of these elements, in the same method. Most of those were relaxed by a learned potential and then loosely by DFT, which in a few left the potential's cell as it was.", "The states at the Fermi level are averaged over about 0.1 eV.", "A label such as La1 counts that element's sites, in the structure's order.", "The formation energy is relative to double hcp La, α-Ga and diamond Si.", "Our list of phases has no other structure of this formula, so none was compared.", "r²SCAN can give a metal moments that are too large, or that the real one lacks, and can choose the wrong order."], "values": {"formation_energy_eV_per_atom": -0.782, "energy_above_hull_meV_per_atom": 0, "cohesive_energy_eV_per_atom": 4.62, "band_gap_eV": 0.0, "states_at_fermi_level_per_eV_per_atom": 0.4, "unenhanced_sommerfeld_coefficient_mJ_per_K2_per_mol_of_atoms": 0.95, "density_g_per_cm3": 5.76, "volume_Å3_per_atom": 27.06, "magnetic_order": "antiferromagnetic", "kind_of_order_is_decided_in_this_method": true, "net_moment_μB_per_formula_unit": 0.0, "dimensions_of_bonding": 3, "is_polar": false, "nearest_neighbours_Å": {"Ga–Si": 2.57, "La–Si": 3.19}, "neighbours": {"La1": "3 Si (2 at 3.19 and 1 at 3.30 Å), 4 Ga (2 at 3.21, 1 at 3.29 and 1 at 3.36 Å) and 6 La (2 at 3.81, 2 at 3.95 and 2 at 4.01 Å)", "La2": "4 Si (2 at 3.19, 1 at 3.31 and 1 at 3.33 Å), 3 Ga (2 at 3.20 and 1 at 3.31 Å) and 6 La (2 at 3.90, 2 at 3.91 and 2 at 3.95 Å)", "Ga": "2 Si at 2.57 Å (107° apart) and 7 La at 3.20 to 3.36 Å", "Si": "2 Ga at 2.57 Å (107° apart) and 7 La at 3.19 to 3.33 Å"}, "lowest_mixture_of_other_formulas": [{"formula": "La4Si3", "space_group": "I-43d", "share_of_atoms": 0.5, "formation_energy_eV_per_atom": -0.762, "structure_is_by_analogy": true}, {"formula": "La4Ga3Si", "space_group": "Pmm2", "share_of_atoms": 0.286, "formation_energy_eV_per_atom": -0.733, "structure_is_from": "Alexandria"}, {"formula": "LaGa2", "space_group": "P6/mmm", "share_of_atoms": 0.214, "formation_energy_eV_per_atom": -0.819, "structure_is_from": "the Materials Project"}], "energy_above_that_mixture_meV_per_atom": -16}, "structure": {"cell": {"a": 6.175, "b": 4.139, "c": 8.925, "beta": 108.34}, "sites": [["La", "2e", 0.2073, 0.25, 0.4286], ["La", "2e", 0.7175, 0.25, 0.929], ["Ga", "2e", 0.6467, 0.25, 0.2815], ["Si", "2e", 0.1533, 0.25, 0.7849]], "relaxed_in": "r²SCAN", "before_relaxation": {"source": "a calculated one from the Alexandria database", "space_group": "P2_1/m", "cell": {"a": 6.191, "b": 4.11, "c": 8.914, "beta": 108.79}, "sites": [["La", "2e", 0.2087, 0.25, 0.4288], ["La", "2e", 0.7168, 0.25, 0.9298], ["Ga", "2e", 0.648, 0.25, 0.2824], ["Si", "2e", 0.1477, 0.25, 0.7855]]}}, "notes_on_the_results": {"notes": ["The relaxed crystal is itself among the listed phases, one from Alexandria."]}, "run_times": {"relaxation_and_ground_state": ["The learned potential PET-MAD, first guess at the structure, which DFT may not use (8 atoms): 11 s on 4 vCPUs (Intel Xeon).", "r²SCAN single point, 2 runs (8 atoms): 17 s (240 k-points, light settings) and 19 s (50 k-points, spin-polarised) on 4 vCPUs (AMD EPYC).", "r²SCAN single point, 33 runs (spin-polarised): from 12 s (16 atoms, 126 k-points, light settings) to 53 s (16 atoms, 135 k-points, light settings) on 16 vCPUs (AMD EPYC), summing to 15 min.", "r²SCAN relaxation, 2 runs (spin-polarised): 31 s (16 atoms, 96 k-points, 5 steps) and 44 s (8 atoms, 192 k-points, 6 steps) on 16 vCPUs (AMD EPYC).", "r²SCAN single point with band energies (16 atoms, 210 k-points, bands at 162 k-points, spin-polarised): 85 s on 16 vCPUs (AMD EPYC).", "Together these used 4.7 vCPU-hours."]}}